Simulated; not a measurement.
{"formula": "Tb9Sb5O5", "space_group": "P4/n", "property": "Bader charges", "method": {"name": "r²SCAN, with Bader's analysis of the density", "program": "our DFT code", "known_error": "In our tests on ten compounds of lanthanides with 4f in the core, our DFT code's charge on the lanthanide was 0.03 to 0.08 e higher than VASP's, and no other element's differed by more."}, "notes": ["Sites are numbered by element in the order of the structure's list, and are given only where an element's atoms differ by 0.05 e or more.", "A Bader charge is not an oxidation state: in a salt it's usually smaller, and in an alloy it also counts how the atoms share the space.", "Our own script averages the atoms' charges, and gives any maximum of the density on a bond between two like atoms of a non-metal or metalloid to those atoms.", "Electrons between the atoms, as in an electride, count as an atom's unless the density has a maximum there.", "The values leave out spin–orbit coupling.", "The remaining notes are on the crystal's structure and ground state.", "Tb is calculated as trivalent, with its 4f electrons held in the core, so their moment and levels are left out. Its PAW file is pslibrary's, regenerated with an added f projector that was set by agreement with VASP.", "The ground state's values with spin–orbit coupling are our DFT code's without it, plus the changes that VASP finds in r²SCAN, since our DFT code can't add it with our PAW files that hold 4f electrons in the core."], "structure": {"origin_choice": 2, "cell": {"a": 9.878, "c": 8.888}, "sites": [["Tb", "2c", 0.25, 0.25, 0.172], ["Tb", "8g", 0.0241, 0.1674, 0.5015], ["Tb", "8g", 0.0449, 0.6461, 0.1587], ["Sb", "2c", 0.25, 0.25, 0.8186], ["Sb", "8g", 0.0542, 0.6541, 0.8017], ["O", "2c", 0.25, 0.25, 0.4353], ["O", "8g", 0.0246, 0.6298, 0.413]], "relaxed_in": "r²SCAN", "starting_structure": "a measured one from the Crystallography Open Database"}, "values": {"mean_charges_e": {"Tb": 1.8, "Sb": -1.8, "O": -1.44}, "charges_of_unlike_sites_e": {"Tb1": 1.67, "Tb2": 1.96, "Tb3": 1.68}, "mean_basin_volumes_Å3": {"Tb": 17.2, "Sb": 42.1, "O": 13.6}}, "ground_state": {"method": "r²SCAN", "program": "our DFT code", "energy_above_hull_meV_per_atom": 0, "magnetic_order_without_4f_moments": "none"}, "run_times": {"this_property": ["Our DFT code, r²SCAN single point with Bader charges (38 atoms, 108 k-points): 87 s on 16 vCPUs (Intel Xeon)."]}}